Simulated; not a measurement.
{"formula": "TaFe2", "space_group": "P6_3/mmc", "property": "surface energy and work function", "of": {"face": "(1 0 -1 1)", "terminations": ["2 Fe, with Fe at 0.30 Å beneath it as cut", "Ta, with TaFe at 0.66 Å beneath it as cut"]}, "method": {"name": "r²SCAN on a slab", "program": "dft", "known_error": "In our r²SCAN tests on four faces of Fe and Ni, work functions were 0.25 to 1.0 eV too low, and Fe's mean surface energy matched measurement; other magnets' are untested."}, "notes": ["The slab was started in the crystal's magnetic order, and no other was tried at the face.", "The surface stress is rough: in our test on one face of a metal, it went from 0.8 to 1.9 N/m with the mesh and the thickness.", "The moments are sizes, for each element's outermost atoms, however deep those lie. Each is within a sphere whose radius is about 0.4 of its atom's shortest bond, so a change in that bond at the face changes the value by that alone.", "The cut breaks 43.6 Ta–Fe (2.80 to 2.87 Å), 16.1 Fe–Fe (2.39 to 2.47 Å) and 6.9 Ta–Ta (2.95 Å) bonds per nm², for the two new faces together.", "The slab's two sides differ, so its energy and stress are their means, and any pair of numbers is in the order of the terminations.", "The slab is bare and stoichiometric. A learned potential (PET-OMat) chose its cut and starting positions, from which r²SCAN relaxed it, with its middle held. A reconstruction may have been missed, and no other thickness was tried.", "The values leave out spin–orbit coupling.", "The remaining notes are on the crystal's structure and ground state.", "r²SCAN can give a metal moments that are too large, or that the real one lacks, and can choose the wrong order."], "values": {"mean_surface_energy_J_per_m2": 3.0, "work_function_eV": [4.27, 4.06], "mean_tensile_surface_stress_averaged_over_directions_N_per_m": 1.9, "outer_atoms_move_out_from_slab_middle_A": [{"Fe": -0.07}, {"Ta": -0.34}], "moment_within_spheres_of_topmost_atoms_μB": [{"Fe": 2.83}, {"Fe": 2.84}], "their_moment_within_spheres_in_the_crystal_μB": [{"Fe": 2.45}, {"Fe": 2.45}]}, "structure": {"cell": {"a": 4.863, "c": 7.907}, "sites": [["Ta", "4f", "1/3", "2/3", 0.0578], ["Fe", "2a", 0, 0, 0], ["Fe", "6h", 0.8307, 0.6614, 0.25]], "relaxed_in": "r²SCAN", "starting_structure": "a calculated one from the Materials Project", "slab": {"atoms": 36, "thickness_A": 11.2, "surface_cell": {"a": 4.86, "b": 9.28, "gamma": 74.8}}}, "ground_state": {"method": "r²SCAN", "program": "dft", "energy_above_hull_meV_per_atom": 0, "magnetic_order": "ferromagnetic"}, "notes_on_the_results": {"notes": ["Another cut of this face gives 2.98 J/m², as the mean of its two sides.", "Another cut of this face gives 2.93 J/m²."]}, "run_times": {"this_property": ["The learned potential PET-OMat, first guess at the structure, which DFT may not use (12 atoms): 10 s on 4 vCPUs (AMD EPYC).", "The learned potential PET-OMat, screening and relaxations of candidate slabs, 3 runs (at most 96 atoms): from 67 s (1 face) to 3.3 min (12 faces) on 16 vCPUs (AMD EPYC), summing to 5.7 min.", "r²SCAN relaxation in a fixed cell, 6 runs (spin-polarised, cell with vacuum): from 69 s (36 atoms, 40 k-points, 5 steps) to 13 min (72 atoms, 24 k-points, 6 steps) on 16 vCPUs (AMD EPYC), summing to 27 min.", "r²SCAN single point, 10 runs (spin-polarised): from 18 s (12 atoms, 1,296 k-points) to 10 min (72 atoms, 48 k-points, cell with vacuum) on 16 vCPUs (AMD EPYC), summing to 31 min.", "Together these used 17 vCPU-hours.", "These runs were for 6 cuts of its faces together."]}}